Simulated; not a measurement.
{"formula": "Hf4IrCu", "space_group": "P4/mmm", "property": "relaxed structure and formation energy", "method": {"name": "r²SCAN", "program": "dft", "known_error": "On alloys and other crystals with few anions or none in our tests, it missed measured formation enthalpies by 0.05 eV per atom and volumes by 1.5% on average. Its competing phases and elements may have used any of our builds. Put on one zero, their energies agreed within 0.13 meV per atom in nine of ten, but about one magnetic run in fifty ended in another state."}, "notes": ["A learned potential took the relaxation's first steps, and DFT finished it. No distortion of lower symmetry was looked for, except any that an order of spins or orbitals brings, so the crystal may be unstable against one.", "The values with spin–orbit coupling rest on a further run, with no atom moved. All the others leave it out.", "The hull is built from a list of measured and predicted phases of these elements, in the same method. Most of those were relaxed by a learned potential and then loosely by DFT, which in a few left the potential's cell as it was.", "In our tests the cohesive energies of 22 transition metals missed by 0.4 eV per atom on average, and a compound carries its elements' errors in proportion.", "The states at the Fermi level are averaged over about 0.1 eV.", "A label such as Hf1 counts that element's sites, in the structure's order.", "The formation energy is relative to hcp Hf, fcc Ir and fcc Cu.", "Our list of phases has no other structure of this formula, so none was compared."], "values": {"formation_energy_eV_per_atom": -0.424, "energy_above_hull_meV_per_atom": 58, "cohesive_energy_eV_per_atom": 6.5, "band_gap_eV": 0.0, "states_at_fermi_level_per_eV_per_atom": 0.47, "unenhanced_sommerfeld_coefficient_mJ_per_K2_per_mol_of_atoms": 1.11, "density_g_per_cm3": 14.34, "volume_Å3_per_atom": 18.71, "magnetic_order": "none", "formation_energy_with_spin_orbit_eV_per_atom": -0.427, "band_gap_with_spin_orbit_eV": 0.0, "states_at_fermi_level_with_spin_orbit_per_eV_per_atom": 0.44, "dimensions_of_bonding": 3, "is_polar": false, "nearest_neighbours_Å": {"Hf–Ir": 2.82, "Hf–Cu": 2.84}, "neighbours": {"Hf1": "4 Cu at 2.84 Å and 9 Hf (4 at 3.06, 4 at 3.21 and 1 at 3.43 Å)", "Hf2": "4 Ir at 2.82 Å and 9 Hf (4 at 3.06, 4 at 3.21 and 1 at 3.36 Å)", "Ir": "8 Hf at 2.82 Å and 4 Ir at 3.21 Å [distorted cuboctahedron]", "Cu": "8 Hf at 2.84 Å and 4 Cu at 3.21 Å [distorted cuboctahedron]"}, "lowest_mixture_of_other_formulas": [{"formula": "Hf2Cu", "space_group": "I4/mmm", "share_of_atoms": 0.5, "formation_energy_eV_per_atom": -0.153, "structure_is_from": "the Materials Project"}, {"formula": "Hf2Ir", "space_group": "Pnma", "share_of_atoms": 0.5, "formation_energy_eV_per_atom": -0.812, "structure_is_from": "OQMD"}], "energy_above_that_mixture_meV_per_atom": 58}, "structure": {"cell": {"a": 3.211, "c": 10.89}, "sites": [["Hf", "2g", 0, 0, 0.3427], ["Hf", "2h", 0.5, 0.5, 0.1541], ["Ir", "1a", 0, 0, 0], ["Cu", "1d", 0.5, 0.5, 0.5]], "relaxed_in": "r²SCAN", "before_relaxation": {"source": "a calculated one from the Alexandria database", "space_group": "P4/mmm", "cell": {"a": 3.235, "c": 10.892}, "sites": [["Hf", "2g", 0, 0, 0.3415], ["Hf", "2h", 0.5, 0.5, 0.1534], ["Ir", "1a", 0, 0, 0], ["Cu", "1d", 0.5, 0.5, 0.5]]}}, "notes_on_the_results": {"notes": ["No lower state came from starting with parallel or opposed spins. The first, coarse run had moments, which died in the relaxation."]}, "run_times": {"relaxation_and_ground_state": ["The learned potential PET-MAD, first guess at the structure, which DFT may not use (6 atoms): 10 s on 4 vCPUs (AMD EPYC).", "r²SCAN single point, 10 runs: from 16 s (6 atoms, 288 k-points, light settings) to 80 s (12 atoms, 144 k-points, spin-polarised, light settings) on 4 vCPUs (Intel Xeon), summing to 6.2 min.", "r²SCAN relaxation, 2 runs (6 atoms, 324 k-points, spin-polarised, 5 steps): 9 to 20 s each on 16 vCPUs.", "r²SCAN single point with band energies (6 atoms, 392 k-points, bands at 196 k-points): 47 s on 4 vCPUs (Intel Xeon).", "r²SCAN single point with density of states (6 atoms, 243 k-points, 1,944-point k-mesh for the density of states): 20 s on 4 vCPUs (Intel Xeon).", "r²SCAN+SOC single point with density of states (6 atoms, 243 k-points, 1,944-point k-mesh for the density of states): 33 s on 16 vCPUs (Intel Xeon).", "Together these used 47 vCPU-minutes."]}}